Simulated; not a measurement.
{"formula": "PbLaBr5", "space_group": "P2_1/m", "property": "Bader charges", "method": {"name": "r²SCAN+rVV10, with Bader's analysis of the density", "program": "our DFT code", "known_error": "In our tests on over 100 crystals, our DFT code's and VASP's mean charges of an element differed by 0.01 e in the median, and by about 0.3 e at most, in perchlorates, where our DFT code's match a calculation with all the electrons."}, "notes": ["Sites are numbered by element in the order of the structure's list, and are given only where an element's atoms differ by 0.05 e or more.", "A Bader charge is not an oxidation state: in a salt it's usually smaller, and in an alloy it also counts how the atoms share the space.", "Our own script averages the atoms' charges, and gives any maximum of the density on a bond between two like atoms of a non-metal or metalloid to those atoms.", "The values leave out spin–orbit coupling.", "The remaining notes are on the crystal's structure and ground state.", "Without spin–orbit coupling, the gap in r²SCAN+rVV10 of a halide of Tl or Pb is typically about 10% too narrow.", "With spin–orbit coupling a gap in r²SCAN+rVV10 is usually too narrow, so it needn't be nearer the real one than the gap without."], "structure": {"cell": {"a": 7.848, "b": 4.42, "c": 13.523, "beta": 88.76}, "sites": [["Pb", "2e", 0.0709, 0.25, 0.1426], ["La", "2e", 0.5777, 0.25, 0.6549], ["Br", "2e", 0.1603, 0.25, 0.9284], ["Br", "2e", 0.308, 0.25, 0.4868], ["Br", "2e", 0.649, 0.25, 0.2813], ["Br", "2e", 0.6407, 0.25, 0.8725], ["Br", "2e", 0.9468, 0.25, 0.6739]], "relaxed_in": "r²SCAN+rVV10", "starting_structure": "a calculated one from the Alexandria database"}, "values": {"mean_charges_e": {"Pb": 1.21, "La": 1.99, "Br": -0.64}, "charges_of_unlike_sites_e": {"Br1": -0.57, "Br2": -0.68, "Br3": -0.67, "Br4": -0.63, "Br5": -0.65}, "mean_basin_volumes_Å3": {"Pb": 25.1, "La": 21.4, "Br": 36.8}}, "ground_state": {"method": "r²SCAN+rVV10", "program": "our DFT code", "energy_above_hull_meV_per_atom": 66, "magnetic_order": "none"}, "run_times": {"this_property": ["Our DFT code, r²SCAN+rVV10 single point with Bader charges (14 atoms, 100 k-points): 23 s on 16 vCPUs (Intel Xeon)."]}}